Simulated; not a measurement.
{"formula": "LaRu2Al2B", "space_group": "P4/mmm", "property": "surface energy and work function", "of": {"face": "(1 0 1)", "termination": "half a plane of RuB, with Al at 0.85 Å beneath it as cut"}, "method": {"name": "r²SCAN on a slab", "program": "dft", "known_error": "In our r²SCAN tests, work functions were 0.2 eV too low on average and up to 0.7 (37 faces of 16 crystals), and five elements' mean surface energies within 21% of measurement; compounds' are untested."}, "notes": ["The surface stress is rough: in our test on one face of a metal, it went from 0.8 to 1.9 N/m with the mesh and the thickness.", "The cut leaves half of one plane on each side, and a face that ends in a whole plane can have very different values.", "The slab is bare and stoichiometric. A learned potential (PET-OMat) chose its cut and starting positions, from which r²SCAN relaxed it. A reconstruction may have been missed, and no other thickness was tried."], "values": {"surface_energy_J_per_m2": 2.04, "work_function_eV": 4.11, "tensile_surface_stress_averaged_over_directions_N_per_m": 0.7, "outer_atoms_move_out_from_slab_middle_A": {"Ru": -0.21, "B": -0.07}}, "structure": {"cell": {"a": 4.213, "c": 5.68}, "sites": [["La", "1a", 0, 0, 0], ["Ru", "2e", 0, 0.5, 0.5], ["Al", "2h", 0.5, 0.5, 0.2498], ["B", "1b", 0, 0, 0.5]], "relaxed_in": "r²SCAN", "starting_structure": "a measured one from the Crystallography Open Database", "slab": {"atoms": 60, "thickness_A": 16.9, "surface_cell": {"a": 4.21, "b": 14.14, "gamma": 90.0}}}, "ground_state": {"method": "r²SCAN", "program": "dft", "energy_above_hull_meV_per_atom": 0, "magnetic_order": "none"}, "notes_on_the_results": {"notes": ["The cut breaks 13.4 La–Al (3.30 Å), 13.4 La–Ru (3.54 Å), 6.7 Ru–Al (2.54 Å), 6.7 Ru–Ru (2.98 Å), 3.4 Al–Al (2.84 Å), 3.4 La–B (2.84 Å) and 3.4 Ru–B (2.11 Å) bonds per nm², besides 13.4 Al–B (3.30 Å) contacts, for the two new faces together.", "Another cut of this face gives 2.06 J/m², as the mean of its two sides."]}, "run_times": {"this_property": ["The learned potential PET-OMat, first guess at the structure, which DFT may not use (6 atoms): 9 s on 4 vCPUs (AMD EPYC).", "The learned potential PET-OMat, screening and relaxations of candidate slabs, 3 runs (at most 112 atoms): from 39 s (1 face) to 2.8 min (12 faces) on 16 vCPUs (AMD EPYC), summing to 4.2 min.", "r²SCAN relaxation in a fixed cell, 5 runs (cell with vacuum): from 15 s (18 atoms, 81 k-points, 4 steps) to 1.7 min (60 atoms, 27 k-points, 6 steps) on 16 vCPUs (AMD EPYC), summing to 4.4 min.", "r²SCAN single point, 7 runs: from 14 s (18 atoms, 169 k-points, cell with vacuum) to 78 s (60 atoms, 52 k-points, cell with vacuum) on 16 vCPUs (AMD EPYC), summing to 4.5 min.", "r²SCAN single point, 3 runs (6 atoms): from 18 s (2,028 k-points) to 40 s (2,080 k-points) on 4 vCPUs (AMD EPYC), summing to 85 s.", "Together these used 3.6 vCPU-hours.", "These runs were for 5 cuts of its faces together."]}}